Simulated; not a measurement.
{"formula": "Cs5Br4Cl", "space_group": "I4/mmm", "property": "band gap", "method": {"name": "HSE06, without phonons or spin–orbit coupling, but for the values that name the coupling", "program": "dft"}, "notes": ["The change that spin–orbit coupling makes to the gap is from HSE06 made self-consistent with it.", "Coordinates of k are in the reciprocal axes of the conventional cell."], "values": {"band_gap_eV": 5.59, "gap_type": "direct", "valence_top_at": "Γ", "conduction_bottom_at": "Γ", "least_direct_gap_eV": 5.59, "band_gap_with_spin_orbit_eV": 5.39, "least_direct_gap_with_spin_orbit_eV": 5.39}, "structure": {"cell": {"a": 5.07, "c": 35.805}, "sites": [["Cs", "2a", 0, 0, 0], ["Cs", "4e", 0, 0, 0.2001], ["Cs", "4e", 0, 0, 0.4026], ["Br", "4e", 0, 0, 0.0996], ["Br", "4e", 0, 0, 0.3012], ["Cl", "2b", 0, 0, 0.5]], "relaxed_in": "r²SCAN+rVV10", "starting_structure": "a calculated one from the Alexandria database"}, "ground_state": {"method": "r²SCAN+rVV10", "program": "dft", "energy_above_hull_meV_per_atom": 45, "band_gap_eV": 4.88, "magnetic_order": "none"}, "notes_on_the_results": {"notes": ["The valence bands are as high at the zone-boundary point k = (0, 0, 1), to within 0.01 eV."], "on_the_method": {"known_error": "In our tests on ten ionic halides to which it gave 4 to 6 eV, HSE06 was 1.1 to 2.6 eV narrower than the measured band gap."}}, "run_times": {"this_property": ["HSE06 single point with band energies (10 atoms, 25 k-points, bands at 4 k-points): 20 s on 16 vCPUs (Intel Xeon).", "r²SCAN+SOC single point with band energies (10 atoms, 25 k-points, with a search for the band edges over many further k-points): 15 s on 16 vCPUs (Intel Xeon).", "HSE06+SOC single point with band energies (10 atoms, 25 k-points, bands at 1 k-point): 48 s on 32 vCPUs (Intel Xeon).", "r²SCAN single point, 2 runs (10 atoms): 7 s (25 k-points) and 16 s (128 k-points) on 4 vCPUs (Intel Xeon).", "r²SCAN single point with band energies, 2 runs (10 atoms, 25 k-points): 15 s (bands at 13 k-points) and 21 s (bands at 29 k-points) on 4 vCPUs (Intel Xeon).", "Together these used 39 vCPU-minutes."]}}